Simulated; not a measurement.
{"formula": "Ti4VIn3", "space_group": "P4/mmm", "property": "magnetic moments under pressure", "method": {"name": "r²SCAN, from cells of slightly less and more volume with the shape and atoms relaxed, at 0 K", "program": "dft", "known_error": "In our tests of r²SCAN on three strongly magnetic metals, the net moment's fall with pressure was within 12% of the measured one in two of them, but three times too small in YFe₂, and in 29 crystals whose d ln m/d ln V was 1 or more, another meta-GGA found no magnetic order in half, and typically differed by a factor of two in the rest."}, "notes": ["The remaining notes are on the crystal's structure and ground state.", "r²SCAN can give a metal moments that are too large, or that the real one lacks, and can choose the wrong order."], "caution": "The crystal's structure or ground state is in some doubt; see the notes after the results.", "values": {"log_moment_slope_with_log_volume": 5.05, "hydrostatic_bulk_modulus_GPa": 108}, "structure": {"cell": {"a": 3.151, "c": 14.565}, "sites": [["Ti", "2g", 0, 0, 0.0979], ["Ti", "2g", 0, 0, 0.3648], ["V", "1c", 0.5, 0.5, 0], ["In", "1d", 0.5, 0.5, 0.5], ["In", "2h", 0.5, 0.5, 0.2317]], "relaxed_in": "r²SCAN", "starting_structure": "a calculated one from the Alexandria database"}, "ground_state": {"method": "r²SCAN", "program": "dft", "energy_above_hull_meV_per_atom": 35, "magnetic_order": "ferrimagnetic", "kind_of_order_is_decided_in_this_method": false}, "notes_on_the_results": {"notes": ["With 2% less and more volume (steps of 0.02 in ln V), and the shape and atoms relaxed, in the same magnetic order, the pressure changes by +2.26 and −2.07 GPa, which is a bulk modulus of 108 GPa. Each 1% of volume changes a by 0.26% and c by 0.48%.", "The integral of the spin density's size, which is 0.15 μB per atom, changes by −10.08% when squeezed and by +10.14% when stretched, so d ln m/d ln V is 5.05. The net moment changes by −0.019 and +0.016 μB per formula unit.", "The remaining notes are on the crystal's structure and ground state.", "In its magnetic order, a distortion strains the crystal by up to 0.4%, which is averaged out in the structure that is given."]}, "run_times": {"this_property": ["r²SCAN relaxation in a fixed cell, 8 runs (32 atoms, 208 k-points, spin-polarised): from 3.4 min (2 steps) to 6.3 min (3 steps) on 16 vCPUs (AMD EPYC), summing to 35 min."]}}